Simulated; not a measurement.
{"series": "Ions by the loss of Cl from IrOClₙ, in the gas", "what_changes": "the number of Cl ligands, n", "about": "These values are gathered from the members' own records, and the series may have further members that aren't given here. A pair of members is compared in the methods that have both. The methods disagree on it if two put it in opposite orders, each by more than any stated margin, and it's otherwise too close to tell if one is within that margin. Signs are counted likewise. A percentage is null where the mean size is within the margin. Agreement between methods doesn't show that they're right.", "quantities": [{"quantity": "the threshold at 0 K of dissociative attachment, with the electron on what is lost, in eV", "methods_and_checks": ["A threshold is the least energy that an electron has to bring for the parts at rest, with no barrier or resonance calculated, and a negative one means that the step gives out energy. Single points in PySCF, in a triple-zeta basis with diffuse functions (quadruple zeta for CCSD(T)), on ωB97X-D3(BJ) structures, with a shared spin–orbit shift and, unless the value is vertical, zero-point energy. A member may never have been made. Each ion has the lowest form that any start reached. Other isomers weren't searched for, and may lie lower. Thresholds of attachment aren't checked against measurements."], "members": [{"member": "e⁻ + IrOCl → IrO + Cl⁻", "note": "The methods disagree on the spin of IrO: the doublet is lower in r²SCAN-D4, by up to 0.04 eV. The relaxed IrO is taken as the quartet in every method. ωB97M-V is 0.39 eV from CCSD(T) for this value, so the main value is unsure. Its own record has more doubts.", "ωB97M-V": 0.41, "PBE0-D3(BJ)": 0.47, "r²SCAN-D4": 0.75, "B2GP-PLYP-D3(BJ)": 0.75, "CCSD(T)": 0.8}, {"member": "e⁻ + IrOCl2 → IrOCl + Cl⁻", "note": "In the reference determinant of CCSD(T), IrOCl is a mixture of spins (⟨S²⟩ is 0.26, against 0.00 for a pure singlet), which makes CCSD(T) less sure.", "ωB97M-V": -0.61, "PBE0-D3(BJ)": -0.34, "r²SCAN-D4": -0.28, "B2GP-PLYP-D3(BJ)": -0.61, "CCSD(T)": -0.76}, {"member": "e⁻ + IrOCl3 → IrOCl2 + Cl⁻", "ωB97M-V": -1.58, "PBE0-D3(BJ)": -1.42, "r²SCAN-D4": -1.32, "B2GP-PLYP-D3(BJ)": -1.36, "CCSD(T)": -1.47}, {"member": "e⁻ + IrOCl4 → IrOCl3 + Cl⁻", "ωB97M-V": -2.28, "PBE0-D3(BJ)": -2.01, "r²SCAN-D4": -1.81, "B2GP-PLYP-D3(BJ)": -2.22, "CCSD(T)": -2.2}], "agreement": {"margin": 0.05, "all methods": {"on_each_member's_sign": {"agree": 4, "disagree": 0}, "on_each_pair's_order": {"agree": 6, "disagree": 0}}, "PBE0-D3(BJ) against ωB97M-V": {"on_each_member's_sign": {"agree": 4, "disagree": 0}, "on_each_pair's_order": {"agree": 6, "disagree": 0}, "mean_difference": 0.19, "mean_absolute_difference_as_percent_of_the_mean_size": 15.6, "mean_absolute_difference_in_changes_between_members_as_percent_of_their_mean_size": 8.2}, "r²SCAN-D4 against ωB97M-V": {"on_each_member's_sign": {"agree": 4, "disagree": 0}, "on_each_pair's_order": {"agree": 6, "disagree": 0}, "mean_difference": 0.35, "mean_absolute_difference_as_percent_of_the_mean_size": 28.7, "mean_absolute_difference_in_changes_between_members_as_percent_of_their_mean_size": 7.1}, "B2GP-PLYP-D3(BJ) against ωB97M-V": {"on_each_member's_sign": {"agree": 4, "disagree": 0}, "on_each_pair's_order": {"agree": 6, "disagree": 0}, "mean_difference": 0.155, "mean_absolute_difference_as_percent_of_the_mean_size": 12.7, "mean_absolute_difference_in_changes_between_members_as_percent_of_their_mean_size": 13.1}, "CCSD(T) against ωB97M-V": {"on_each_member's_sign": {"agree": 4, "disagree": 0}, "on_each_pair's_order": {"agree": 6, "disagree": 0}, "mean_difference": 0.107, "mean_absolute_difference_as_percent_of_the_mean_size": 15.0, "mean_absolute_difference_in_changes_between_members_as_percent_of_their_mean_size": 18.3}}}, {"quantity": "the threshold at 0 K of dissociative ionisation, in eV", "methods_and_checks": ["A threshold is the least energy that an electron has to bring for the parts at rest, with no barrier or resonance calculated, and a negative one means that the step gives out energy. Single points in PySCF, in a triple-zeta basis with diffuse functions (quadruple zeta for CCSD(T)), on ωB97X-D3(BJ) structures, with a shared spin–orbit shift and, unless the value is vertical, zero-point energy. A member may never have been made. Each ion has the lowest form that any start reached. Other isomers weren't searched for, and may lie lower. The check that follows covers only the members that are marked as within it. On 16 measured thresholds of dissociative ionisation (of halomethanes, three hydrides and three carbonyls), ωB97M-V is off by a mean of 0.25 eV (2.1%), which passes the limit of 3% that was set beforehand, as do its trends."], "members": [{"member": "e⁻ + IrOCl → IrO⁺ + Cl + 2 e⁻", "note": "CCSD(T) is unsure, since its triples move it by 0.67 eV for this value. In the reference determinant of CCSD(T), IrOCl is a mixture of spins (⟨S²⟩ is 0.26, against 0.00 for a pure singlet), which makes CCSD(T) less sure.", "ωB97M-V": 13.36, "PBE0-D3(BJ)": 13.27, "r²SCAN-D4": 13.46, "B2GP-PLYP-D3(BJ)": 13.72, "CCSD(T)": 13.59}, {"member": "e⁻ + IrOCl2 → IrOCl⁺ + Cl + 2 e⁻", "note": "In the reference determinant of B2GP-PLYP-D3(BJ), IrOCl⁺ is a mixture of spins (⟨S²⟩ is 0.99, against 0.75 for a pure doublet), which makes B2GP-PLYP-D3(BJ) less sure.", "ωB97M-V": 13.05, "PBE0-D3(BJ)": 13.15, "r²SCAN-D4": 13.24, "B2GP-PLYP-D3(BJ)": 13.09, "CCSD(T)": 12.91}, {"member": "e⁻ + IrOCl3 → IrOCl2⁺ + Cl + 2 e⁻", "ωB97M-V": 11.82, "PBE0-D3(BJ)": 11.77, "r²SCAN-D4": 11.71, "B2GP-PLYP-D3(BJ)": 11.6, "CCSD(T)": 11.64}, {"member": "e⁻ + IrOCl4 → IrOCl3⁺ + Cl + 2 e⁻", "ωB97M-V": 11.42, "PBE0-D3(BJ)": 11.35, "r²SCAN-D4": 11.33, "B2GP-PLYP-D3(BJ)": 11.37, "CCSD(T)": 11.33}], "agreement": {"margin": 0.05, "all methods": {"on_each_member's_sign": {"agree": 4, "disagree": 0}, "on_each_pair's_order": {"agree": 6, "disagree": 0}}, "PBE0-D3(BJ) against ωB97M-V": {"on_each_member's_sign": {"agree": 4, "disagree": 0}, "on_each_pair's_order": {"agree": 6, "disagree": 0}, "mean_difference": -0.0275, "mean_absolute_difference_as_percent_of_the_mean_size": 0.6, "mean_absolute_difference_in_changes_between_members_as_percent_of_their_mean_size": 8.4}, "r²SCAN-D4 against ωB97M-V": {"on_each_member's_sign": {"agree": 4, "disagree": 0}, "on_each_pair's_order": {"agree": 6, "disagree": 0}, "mean_difference": 0.0225, "mean_absolute_difference_as_percent_of_the_mean_size": 1.0, "mean_absolute_difference_in_changes_between_members_as_percent_of_their_mean_size": 15.5}, "B2GP-PLYP-D3(BJ) against ωB97M-V": {"on_each_member's_sign": {"agree": 4, "disagree": 0}, "on_each_pair's_order": {"agree": 6, "disagree": 0}, "mean_difference": 0.0325, "mean_absolute_difference_as_percent_of_the_mean_size": 1.3, "mean_absolute_difference_in_changes_between_members_as_percent_of_their_mean_size": 26.0}, "CCSD(T) against ωB97M-V": {"on_each_member's_sign": {"agree": 4, "disagree": 0}, "on_each_pair's_order": {"agree": 6, "disagree": 0}, "mean_difference": -0.045, "mean_absolute_difference_as_percent_of_the_mean_size": 1.3, "mean_absolute_difference_in_changes_between_members_as_percent_of_their_mean_size": 18.2}}}, {"quantity": "the threshold at 0 K of dissociative attachment, with the electron on what remains, in eV", "methods_and_checks": ["A threshold is the least energy that an electron has to bring for the parts at rest, with no barrier or resonance calculated, and a negative one means that the step gives out energy. Single points in PySCF, in a triple-zeta basis with diffuse functions (quadruple zeta for CCSD(T)), on ωB97X-D3(BJ) structures, with a shared spin–orbit shift and, unless the value is vertical, zero-point energy. A member may never have been made. Each ion has the lowest form that any start reached. Other isomers weren't searched for, and may lie lower. Thresholds of attachment aren't checked against measurements."], "members": [{"member": "e⁻ + IrOCl → IrO⁻ + Cl", "note": "In the reference determinant of CCSD(T), IrOCl is a mixture of spins (⟨S²⟩ is 0.26, against 0.00 for a pure singlet), which makes CCSD(T) less sure.", "ωB97M-V": 2.11, "PBE0-D3(BJ)": 2.02, "r²SCAN-D4": 2.1, "B2GP-PLYP-D3(BJ)": 2.24, "CCSD(T)": 2.13}, {"member": "e⁻ + IrOCl2 → IrOCl⁻ + Cl", "note": "The quartet of IrOCl⁻ lies too close to its doublet to be sure of its spin. In the reference determinant of B2GP-PLYP-D3(BJ), IrOCl⁻ is a mixture of spins (⟨S²⟩ is 1.02, against 0.75 for a pure doublet), which makes B2GP-PLYP-D3(BJ) less sure.", "ωB97M-V": 0.29, "PBE0-D3(BJ)": 0.52, "r²SCAN-D4": 0.69, "B2GP-PLYP-D3(BJ)": 0.47, "CCSD(T)": 0.17}, {"member": "e⁻ + IrOCl3 → IrOCl2⁻ + Cl", "ωB97M-V": -0.89, "PBE0-D3(BJ)": -0.65, "r²SCAN-D4": -0.39, "B2GP-PLYP-D3(BJ)": -0.56, "CCSD(T)": -0.74}, {"member": "e⁻ + IrOCl4 → IrOCl3⁻ + Cl", "note": "The methods disagree on the spin of IrOCl3⁻: the quartet is lower in r²SCAN-D4, by up to 0.07 eV. The relaxed IrOCl3⁻ is taken as the doublet in every method. In the reference determinant of B2GP-PLYP-D3(BJ), IrOCl3⁻ is a mixture of spins (⟨S²⟩ is 1.06, against 0.75 for a pure doublet), which makes B2GP-PLYP-D3(BJ) less sure.", "ωB97M-V": -2.57, "PBE0-D3(BJ)": -2.16, "r²SCAN-D4": -1.79, "B2GP-PLYP-D3(BJ)": -2.13, "CCSD(T)": -2.43}], "agreement": {"margin": 0.05, "all methods": {"on_each_member's_sign": {"agree": 4, "disagree": 0}, "on_each_pair's_order": {"agree": 6, "disagree": 0}}, "PBE0-D3(BJ) against ωB97M-V": {"on_each_member's_sign": {"agree": 4, "disagree": 0}, "on_each_pair's_order": {"agree": 6, "disagree": 0}, "mean_difference": 0.197, "mean_absolute_difference_as_percent_of_the_mean_size": 16.6, "mean_absolute_difference_in_changes_between_members_as_percent_of_their_mean_size": 9.9}, "r²SCAN-D4 against ωB97M-V": {"on_each_member's_sign": {"agree": 4, "disagree": 0}, "on_each_pair's_order": {"agree": 6, "disagree": 0}, "mean_difference": 0.417, "mean_absolute_difference_as_percent_of_the_mean_size": 28.8, "mean_absolute_difference_in_changes_between_members_as_percent_of_their_mean_size": 16.2}, "B2GP-PLYP-D3(BJ) against ωB97M-V": {"on_each_member's_sign": {"agree": 4, "disagree": 0}, "on_each_pair's_order": {"agree": 6, "disagree": 0}, "mean_difference": 0.27, "mean_absolute_difference_as_percent_of_the_mean_size": 18.4, "mean_absolute_difference_in_changes_between_members_as_percent_of_their_mean_size": 7.1}, "CCSD(T) against ωB97M-V": {"on_each_member's_sign": {"agree": 4, "disagree": 0}, "on_each_pair's_order": {"agree": 6, "disagree": 0}, "mean_difference": 0.0475, "mean_absolute_difference_as_percent_of_the_mean_size": 7.3, "mean_absolute_difference_in_changes_between_members_as_percent_of_their_mean_size": 6.1}}}]}